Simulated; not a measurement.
{"formula": "Al4TiO8", "space_group": "C2/m", "property": "point defect", "of": {"defect": "Ga on Ti's site"}, "method": {"name": "HSE06 supercell at one k-point, with the atoms held where r²SCAN left them after a search in PBEsol, and corrected for its size", "program": "VASP 6.6.1, with our DFT code for the band gap and the permittivities, and pydefect 0.10.1 for the correction", "known_error": "Only two deep acceptors' levels were checked, which were 0.06 and 0.13 eV deeper than measured; it binds localised holes less deeply than our study in r²SCAN, by up to 2 eV in the widest gaps."}, "notes": ["Charges from +1 to −1 were calculated, in a supercell of 104 atoms whose images lie 11.0 Å apart. There, at one mean-value k-point, away from Γ, VASP relaxed nine defect structures with PBEsol, and then, with r²SCAN, the best at each charge that the defect held. A relaxation stops, often at its first step in the second functional, once it is predicted to gain under 4 meV more in the first or 8 meV in the second, and that gain is counted. One that runs out of steps may have up to 50 meV left. The size correction (after Kumagai and Oba) uses a static permittivity of 8 to 43 by axis.", "This Ga has no valence electron left to give once the defect's charge is −1, so at +1 the further holes are on the host's atoms. Only the nearest neighbours are listed, so longer bonds may be left out.", "The remaining notes are on the crystal's structure and ground state.", "The gap in r²SCAN is typically 20 to 30% too narrow, by our tests."], "caution": "Some of these results are doubtful; see the notes after them.", "structure": {"cell": {"a": 11.724, "b": 2.935, "c": 9.248, "beta": 123.82}, "sites": [["Al", "4i", 0.238, 0, 0.6323], ["Al", "4i", 0.4631, 0, 0.2892], ["Ti", "2a", 0, 0, 0], ["O", "4i", 0.1047, 0, 0.6846], ["O", "4i", 0.1702, 0, 0.2259], ["O", "4i", 0.3564, 0, 0.5435], ["O", "4i", 0.439, 0, 0.0834]], "relaxed_in": "r²SCAN", "starting_structure": "a calculated one, made by putting other elements into a structure from the Materials Project or the Crystallography Open Database and relaxing it with the learned potential PET-OMat"}, "values": {"host_band_gap_eV": 4.17, "stable_charges": [1, 0, -1], "further_charges_may_be_stable": true, "transition_levels": [{"charges": "+1/0", "above_valence_band_eV": 0.36, "below_conduction_band_eV": 3.82}, {"charges": "0/-1", "above_valence_band_eV": 0.93, "below_conduction_band_eV": 3.25}]}, "ground_state": {"method": "r²SCAN", "program": "our DFT code", "energy_above_hull_meV_per_atom": 21, "magnetic_order": "none"}, "notes_on_the_results": {"notes": ["VASP then ran HSE06 on four of the defect's structures and on the perfect cell, with the atoms held. Those are the states that were stable in r²SCAN or might become so, and the hybrid hasn't tested any other charge. The valence-band top is the perfect cell's highest level, moved by r²SCAN's step from its k-point to the true top, and the gap of 4.2 eV is HSE06's by our DFT code.", "As the Fermi level rises through the gap, the defect's charge goes from +1 to 0, then −1. (+1/0) lies 0.36 eV above the valence-band top and 3.82 eV below the conduction-band bottom. (0/−1) lies 0.93 eV above the valence-band top and 3.25 eV below the conduction-band bottom.", "Counting from the valence-band top, the study from r²SCAN's energies, in the same gap, has (0/−1) at 1.60 eV. That study's energy at a charge of 0 isn't plain r²SCAN's, whose self-interaction tends to spread a carrier. The trapped hole's energy is taken from its orbital, as calculated in the same structure without that carrier.", "At a charge of −1, it has 6 O at 1.92 to 2.01 Å, where Ti had 6 O at 1.93 to 1.97 Å. At a charge of 0, with one unpaired electron and 77% of the atoms' spin on one O, it has 6 O at 1.86 to 2.07 Å, where Ti had 6 O at 1.93 to 1.97 Å. At a charge of +1, it has 6 O at 1.80 to 2.04 Å, where Ti had 6 O at 1.93 to 1.97 Å, and lies 0.3 Å off the site, and two O have formed a bond of 1.54 Å.", "At a charge of +1, HSE06 leaves a force of 0.9 eV/Å, net of any in the perfect cell, on an atom, so that state might gain up to some tenths of an eV by relaxing. With self-interaction taken out, the study in r²SCAN traps a hole 1.60 eV from the valence-band top, at a charge of 0. Methods can differ by half an eV or more on such a carrier, even on one structure.", "No starting structure put a second hole into the first one's distortion, so a state with two may lie lower than any here, which would deepen its level or add one.", "In the study in r²SCAN, the last hole at a charge of +1 is bound hardly more deeply, if at all, than one that traps itself in the perfect crystal, which gains 1.10 eV with its self-interaction avoided. So it may belong or pass to the host, and that charge may not be stable. In such a compound of Ti, HSE06's gap may be too wide as well as too narrow, and the levels' depths err with it."]}, "run_times": {"this_property": ["Our DFT code, r²SCAN single point (13 atoms, 80 k-points): 6 s on 4 vCPUs (Intel Xeon 6975P-C).", "Our DFT code, HSE06 single point with band energies (13 atoms, 108 k-points, bands at 3 k-points): 63 s on 16 vCPUs (AMD EPYC).", "Our DFT code, r²SCAN single point with band energies (13 atoms, 144 k-points, bands at 4 k-points): 9 s on 4 vCPUs (AMD EPYC).", "Our DFT code, r²SCAN DFPT Γ-point phonons, permittivity and Born charges with their ground state (13 atoms, 108 k-points, further k-points of its own for the field's response): 40 s on 4 vCPUs (Intel Xeon 6975P-C).", "pydefect, finite-size charge corrections, 16 runs: 2 to 4 s each on 4 vCPUs (AMD EPYC), summing to 45 s.", "Its runs, timed or not, include those on the perfect crystal, and the semilocal search for the defect's structures."]}}